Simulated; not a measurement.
{"formula": "Ba2CoUO6", "space_group": "Fm-3m", "property": "Raman spectrum", "method": {"name": "harmonic modes at Γ, from force constants by displacements in r²SCAN+U", "program": "The DFT code, with our own scripts for the modes and their symmetries", "known_error": "In our tests on 11 magnets with a gap, ten of them with a U, half of 62 measured Raman lines were met within 1.2%, and nine in ten within 3.8%."}, "notes": ["Only a few kinds of bond are examined in naming a mode's motion, so it may also stretch others.", "The magnetic order has less symmetry than the atoms, and the modes are averaged over its domains, so any splitting that it causes is left out.", "Scattering by magnons is left out.", "The vibrations are calculated without spin–orbit coupling, which can shift them with such heavy atoms.", "The remaining notes are on the crystal's structure and ground state.", "In our tests on oxides, the gap in r²SCAN with a U missed measured ones by 0.5 eV on average, and was about as often too wide as too narrow.", "With spin–orbit coupling a gap in r²SCAN+U is usually too narrow, so it needn't be nearer the real one than the gap without.", "r²SCAN+U can choose the wrong magnetic order, or give one to a crystal that really has none."], "caution": "Some of these results are doubtful; see the notes after them.", "values": {"lines_allowed_by_symmetry": 4, "strongest_line_cm-1": null, "strongest_line_percent_of_area": null, "strongest_line_efficiency_1e-9_per_cm_per_sr": null, "total_efficiency_1e-9_per_cm_per_sr": null, "lines": [{"frequency_cm-1": 100, "symmetry": "T2g", "kinetic_energy_and_motion": "Ba 99%"}, {"frequency_cm-1": 337, "symmetry": "T2g", "kinetic_energy_and_motion": "O 99%"}, {"frequency_cm-1": 365, "symmetry": "Eg", "kinetic_energy_and_motion": "O 100%; stretches U–O and Co–O"}, {"frequency_cm-1": 734, "symmetry": "A1g", "kinetic_energy_and_motion": "O 100%; stretches U–O and Co–O"}], "optical_modes_by_where_symmetry_allows_them": {"Raman": "A1g + Eg + 2T2g", "infrared": "4T1u", "neither Raman nor infrared": "T1g + T2u"}}, "structure": {"cell": {"a": 8.395}, "sites": [["Ba", "8c", 0.25, 0.25, 0.25], ["Co", "4a", 0, 0, 0], ["U", "4b", 0.5, 0.5, 0.5], ["O", "24e", 0.252, 0, 0]], "relaxed_in": "r²SCAN+U (U = 2.3 eV on Co and 1 eV on uranium)", "starting_structure": "a calculated one from the Materials Project"}, "ground_state": {"method": "r²SCAN+U", "program": "dft", "energy_above_hull_meV_per_atom": 0, "magnetic_order": "antiferromagnetic"}, "notes_on_the_results": {"notes": ["The lines' areas aren't calculated. The DFT code gives a magnet's only in a GGA, and in PBEsol without a U this one has no gap, or almost none.", "The lowest frequency is too near zero to tell whether the crystal would distort, since for such a vibration a real one under 32 cm⁻¹ can't be told from an imaginary one.", "An imaginary mode, T1g at 16i cm⁻¹, isn't Raman-active, and so isn't among the lines.", "Its harmonic spectrum, by frozen waves, has a mode of 21i cm⁻¹ at Γ, so the crystal may distort at 0 K, and all of this is for the undistorted structure."]}, "run_times": {"this_property": ["r²SCAN+U finite-difference Γ-point phonons with their ground state (20 atoms, 60 k-points, spin-polarised): 25 min on 16 vCPUs (AMD EPYC).", "PBEsol single point (20 atoms, 36 k-points, spin-polarised): 19 s on 4 vCPUs (Intel Xeon).", "Together these used 6.6 vCPU-hours."]}}